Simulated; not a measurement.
{"formula": "AgZn2AlTe4", "space_group": "I-42m", "property": "point defect", "of": {"defect": "Al vacancy"}, "method": {"name": "r²SCAN+rVV10 supercell at one k-point, searched from several starting structures in PBEsol, corrected for its size, and set against HSE06's band edges", "program": "VASP 6.6.1, with our DFT code for the band edges and the permittivity, and pydefect 0.10.1 for the correction", "known_error": "This sort of defect wasn't checked systematically, but donors' levels deeper than 0.1 eV were 0.4 eV from measured ones on average, and anion vacancies' 0.6 eV, and localised holes were up to 0.8 eV too deep; formation energies were 0.5 eV off for Schottky and Frenkel pairs, nearly all in halides, and a like calculation of neutral oxygen vacancies was 0.8 eV off."}, "notes": ["Charges from +3 to −3 were calculated, in a supercell of 48 atoms whose images lie 11.5 Å apart. There, at one mean-value k-point, away from Γ, VASP relaxed 34 defect structures with PBEsol, and then, with r²SCAN+rVV10, the best at each charge that the defect held. A relaxation stops, often at its first step in the second functional, once it is predicted to gain under 4 meV more in the first or 8 meV in the second, and that gain is counted. One that runs out of steps may have up to 50 meV left. The size correction (after Kumagai and Oba) uses a static permittivity of 10.0 to 10.1 by axis.", "At a charge of −1 or above, the vacancy's holes can bond the anions around it in many ways. So further starting structures brought those anions together, or moved one towards the empty site. The most promising new structures, if any, were also relaxed in r²SCAN+rVV10, and count where it finds them clearly lower. A still lower one isn't ruled out.", "The remaining notes are on the crystal's structure and ground state.", "r²SCAN+rVV10 puts Cu's and Ag's filled d levels too high, so such a compound's gap is typically 0.6 to 1.1 eV too narrow, and can close.", "With spin–orbit coupling a gap in r²SCAN+rVV10 is usually too narrow, so it needn't be nearer the real one than the gap without."], "caution": "Some of these results are doubtful; see the notes after them.", "structure": {"cell": {"a": 6.202, "c": 12.129}, "sites": [["Ag", "2a", 0, 0, 0], ["Zn", "4d", 0, 0.5, 0.25], ["Al", "2b", 0, 0, 0.5], ["Te", "8i", 0.2406, 0.2406, 0.3719]], "relaxed_in": "r²SCAN+rVV10", "starting_structure": "a calculated one, made by putting other elements into a structure from the Materials Project or the Crystallography Open Database and relaxing it with the learned potential PET-OMat"}, "values": {"host_band_gap_eV": 2.08, "stable_charges": [0, -1, -2, -3], "further_charges_may_be_stable": true, "transition_levels": [{"charges": "0/-1", "above_valence_band_eV": 0.47, "below_conduction_band_eV": 1.61}, {"charges": "-1/-2", "above_valence_band_eV": null, "below_conduction_band_eV": null}, {"charges": "-2/-3", "above_valence_band_eV": 1.39, "below_conduction_band_eV": 0.69}], "formation_energy_with_fermi_level_at_valence_band_top_eV": {"+3": 1.9, "+2": 1.96, "+1": 2.07, "0": 1.71, "-1": 2.19, "-2": 3.19, "-3": 4.58}, "formation_energy_with_fermi_level_in_mid_gap_eV": 1.11, "growth_for_these_energies": {"favours_the_defect": "most", "chemical_potentials_from_elements_at_0_K_eV": {"Al": -1.47}, "in_equilibrium_with": ["the phases into which the crystal would decompose, in its place", "elemental Te", "solid AgAlTe₂ from the Materials Project", "solid Ag₂Te from the Materials Project"]}, "opposite_growth": {"chemical_potentials_from_elements_at_0_K_eV": {"Al": -0.82}, "in_equilibrium_with": ["the phases into which the crystal would decompose, in its place", "elemental Ag", "solid ZnTe from the Materials Project", "solid AgAlTe₂ from the Materials Project", "solid ZnAl₂Te₄ from the Materials Project"], "adds_to_formation_energy_eV": 0.65}, "unpaired_electrons": {"0": 1, "-1": 2, "-2": 1, "-3": 0}}, "ground_state": {"method": "r²SCAN+rVV10", "program": "our DFT code", "energy_above_hull_meV_per_atom": 5, "magnetic_order": "none"}, "notes_on_the_results": {"notes": ["Aligned by the mean electrostatic potential, HSE06's valence-band top lies 0.29 eV below r²SCAN+rVV10's, and its conduction-band bottom 0.18 eV above r²SCAN+rVV10's, whose gap is 1.61 eV with the supercell's settings. These values leave out spin–orbit coupling, which narrows the ground state's gap by 0.22 eV. Unless it is said below, a deep level stays put while those edges move, so its depth changes by that edge's shift.", "The level (−1/−2) isn't settled, since if the localised hole comes out too deep, it comes out too near the valence band. The crossing (−1/−3) doesn't depend on that, and lies 1.20 eV above the valence-band top. At the level (−2/−3) the hole is localised on a pair of Te that were 3.89 Å apart, though it is at the point of spreading. Its energy is taken from the orbital that it empties, in the distorted cell with that orbital filled, since r²SCAN would spread it out, and moves with the valence-band top from r²SCAN to HSE06. In our tests holes that spread this far over their neighbours came out 0.2 to 0.3 eV too deep in a cell of the usual size. No positive state was found to be stable in the gap (though the crossing (+3/0) lies only 0.06 eV inside the valence band).", "At a charge of −3, its 4 nearest Te (at first 2.62 Å away) move about 0.2 Å inwards. At a charge of −1, with two unpaired electrons and 62% of the atoms' spin on four Te, its 4 nearest Te (at first 2.62 Å away) move about 0.2 Å inwards. At a charge of 0, with one unpaired electron and 58% of the atoms' spin on two Te, its 4 nearest Te (at first 2.62 Å away) move by 0.2 to 0.5 Å inwards, and two Te have formed a bond of 2.91 Å. At a charge of −2 the defect has the localised hole. It is shared by two Te, which close from 3.89 to 3.70 Å and hold 31% and 24% of its orbital.", "At a charge of +3 it or the atoms near it can rearrange, but the best such structure that was found misses being stable by 0.19 eV where it comes nearest: one Te atom nearby moves 2.3 Å, into the empty site, and then has 3 Te at 2.83 to 2.90 Å.", "These energies put the crystal 5 meV per atom above its competing phases of other formulas, which is within the functional's error, so it is taken as level with them, which narrows the chemical potentials' range or fixes them.", "The following capture's numbers are only for information, and aren't settled, since the carrier is loosely trapped, and in GaN such a one's emission came out 0.8 eV too low. At a charge of −2 the defect can capture an electron from the conduction-band bottom, which frees 0.69 eV. The atoms then move, by 3.3 amu^½ Å in mass-weighted distance, and give 0.27 eV to phonons, so the emission peaks at 0.42 eV. Of that relaxation, 0.09 eV is the correction for the cell's size, mostly for the ions' polarisation beyond it. The motion and its forces are only those within the cell. By the forces that set off that motion, the phonons' mean energy is 19 meV, and so the Huang–Rhys factor is 14. That makes the band 0.17 eV wide at half its height in the cold, and 0.28 eV at 300 K. The two states' parabolas cross 0.17 eV up, which is the classical barrier to capture without light. Any error in HSE06's gap passes into these energies.", "With the Fermi level at the conduction-band bottom, Zn on Al's site and a distant vacancy of Zn together cost 1.3 eV less, so there this vacancy may turn into such a pair.", "These numbers aren't settled, and are only for information. Counted from the valence-band top, the runs put the level (−1/−2) at 1.00 eV.", "With the Fermi level less than 0.55 eV below the conduction-band bottom its energy is below zero, so it would form until it had pushed the Fermi level back.", "At a charge of +1, where it isn't stable, the last carriers may be the band's own, which only so small a cell holds near the defect. The size correction reaches 2.0 eV, so the energy at a charge of −3 is less sure. The charge −2 is stable by only 0.19 eV, which is within this method's error, so it may not be stable at all. Each charge's spin was chosen at a k-point that splits degenerate levels, and in PBEsol unless another came close there, so a higher one may be the true one. Only the nearest neighbours are listed, so longer bonds may be left out."]}, "run_times": {"this_property": ["Our DFT code, r²SCAN single point, 2 runs (8 atoms): 8 s (36 k-points) and 14 s (200 k-points) on 4 vCPUs (Intel Xeon 6975P-C).", "Our DFT code, r²SCAN single point with band energies, 3 runs (8 atoms): from 8 s (36 k-points, bands at 13 k-points) to 22 s (36 k-points, bands at 49 k-points) on 4 vCPUs, summing to 38 s.", "Our DFT code, HSE06 single point with band energies (8 atoms, 75 k-points, bands at 2 k-points): 61 s on 16 vCPUs (Intel Xeon).", "Our DFT code, r²SCAN DFPT Γ-point phonons, permittivity and Born charges with their ground state (8 atoms, 75 k-points, 7×7×7 k-mesh for the density and further k-points of its own for the field's response): 3.4 min on 4 vCPUs (Intel Xeon 6975P-C).", "pydefect, finite-size charge corrections, 43 runs: 2 to 4 s each on 4 vCPUs, summing to 1.8 min.", "Its runs, timed or not, include those on the perfect crystal, and any on an element, but not those behind its hull of competing phases."]}}